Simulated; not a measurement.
{"material": "amorphous SiO₂/largely crystalline HfO₂ with an oxide layer of 50% In and 50% U", "family": "dipole layers between amorphous silica and largely crystalline hafnia", "design": {"dopant": "U", "codopant": "In", "share": 50}, "added_cations_1e14_per_cm2": {"In": 3.63, "U": 3.63}, "method": "Learned potentials made this structure. NEP89 quenched the two films, and PET-MAD relaxed them, and then, with every mass set to 25 u, melted the middle of the stack at 5000 K, held it at 3200 K for 4.5 ps, cooled it to 1400 K in 9 ps and then to 100 K, and relaxed it. r²SCAN at 500 eV (PAW, Γ point, dipole correction) then relaxed it for up to 12 steps, towards 0.12 eV/Å. Atoms tagged 0 stayed where the potentials put them, and those tagged 2 moved as one body. The undoped stacks' and crystalline oxides' values were calculated beforehand in the DFT code, with the same PAW files. A threshold shift is the vacuum step of a blank, which is the same stack with a layer of HfO₂, less this stack's.", "check_against_measurements": "This method missed its check: for six elements, differences between mean shifts were 0.32 V off, where 0.25 was allowed and predicting no change gives 0.44. That supports a large change's direction, and not its size. The other quantities are unchecked. No measured shift was compared for In. No measured shift was compared for U.", "limits": "There is no silicon channel, gate metal or fixed charge, and the layer was put at the interface by hand. The potentials have no explicit long-range electrostatics. PET-MAD's energies favour large dipoles more than r²SCAN's do, so it probably exaggerates differences between layers. The slab's free faces can set its gap. The melt's height is fixed by an assumed volume for each oxide, which the added thickness mostly repeats.", "note": "This is one small glass. Its step scatters from glass to glass by 0.6 to 1.2 V, depending on the layer, so only the mean of many is a prediction. A state's shares are as the DFT code divides it among the atoms, and another division would give other shares.", "zero_of_the_shifts": "The blank only adds HfO₂ to HfO₂, which should shift nothing, yet its vacuum step lies 0.26 ± 0.05 V from that of the stack with no layer, for an unknown cause. So the zero of these shifts is unsure by about that much, and those from the blank were mostly more negative than the measured ones. This layer's mean shift is negative from the blank and positive from the stack with no layer, so the calculation doesn't show which way it moves a threshold.", "threshold_shift_of_all_cells_V": {"mean": -0.14, "standard_error": 0.062, "cells": 125, "mean_from_the_stack_with_no_layer": 0.115}, "r2SCAN": {"vacuum_step_hafnia_less_silica_eV": -1.401, "slab_gap_eV": 1.427, "highest_filled_state_shares": {"O": 0.93, "Si": 0.0, "Hf": 0.06, "U": 0.0, "In": 0.0}, "lowest_empty_state_shares": {"O": 0.1, "Si": 0.0, "Hf": 0.0, "U": 0.89, "In": 0.0}, "threshold_shift_V": 0.311, "largest_force_left_eV_per_angstrom": 0.504, "dopants": {"In": {"effective_coordination_number": 4.89, "oxygen_bond_angstrom": 2.119, "share_of_its_oxygens_on_Si": 0.35, "share_of_its_oxygens_on_Hf": 0.65}, "U": {"effective_coordination_number": 4.96, "oxygen_bond_angstrom": 2.039, "share_of_its_oxygens_on_Si": 0.21, "share_of_its_oxygens_on_Hf": 0.58}}, "Si_O_Si_bridges": 41, "oxygens_on_one_Si": 15, "O_O_bonds": 0}, "structure_from_the_learned_potentials": {"cell_angstrom": [10.5, 10.5, 30.0], "elements": "O O O Si O O Si Si O O O O O O Si O O Si Si O O O Si O O Si Si Si Si O O O Si Si O O O O O O O O O Si O Si O O O O O O Si Si Si O Si O Si O Si O O Si O Si Si O O O O O O O Hf Hf O O O Hf O O O Hf O Hf Hf O O O O Hf O Hf O O Hf O Hf O Hf O O Hf O Hf O O O O O O Hf O O O O Hf Hf Hf O O O O O Hf O Hf O O O Hf Hf Hf O O Hf O Hf O O O O O U U O O O O O O O In In O O U O In O O O In O O O O U O", "tags": "01010100010011000111100111110000001010000111001100110011100000001111001121211112211112222111111121111222212212222111221122211112121121122122112111111111111111111111111111", "positions_angstrom": [[1.491, 1.993, 8.945], [2.135, 4.118, 10.305], [9.067, 2.102, 5.439], [3.547, 8.779, 17.43], [9.126, 8.83, 7.596], [3.266, 5.529, 12.182], [10.117, 4.784, 8.32], [3.852, 3.66, 6.608], [1.049, 8.034, 7.663], [7.312, 8.018, 11.456], [8.272, 7.332, 5.596], [5.706, 0.946, 8.166], [7.388, 2.046, 10.018], [0.376, 10.088, 9.265], [5.2, 6.271, 7.222], [8.322, 10.027, 5.401], [3.523, 3.583, 8.168], [0.722, 0.977, 10.021], [2.197, 4.349, 11.889], [0.75, 4.527, 12.618], [9.303, 6.294, 11.979], [2.605, 4.09, 5.696], [10.39, 8.672, 8.599], [1.745, 0.738, 11.317], [1.257, 6.732, 11.23], [8.455, 2.056, 11.286], [6.581, 9.228, 10.665], [7.648, 3.885, 13.466], [1.323, 4.971, 6.07], [8.034, 4.657, 5.793], [4.728, 7.453, 6.216], [4.507, 6.543, 8.67], [7.152, 0.854, 8.917], [3.943, 8.838, 6.512], [3.436, 7.888, 10.724], [4.949, 4.838, 6.518], [10.111, 5.022, 9.899], [9.481, 3.463, 7.616], [6.614, 1.457, 5.72], [8.233, 0.871, 7.698], [0.058, 4.29, 5.33], [7.616, 10.042, 9.735], [2.599, 2.943, 12.639], [4.193, 7.991, 9.307], [1.112, 4.947, 7.698], [1.286, 8.006, 6.051], [9.92, 1.728, 10.631], [3.731, 2.09, 10.424], [4.82, 10.1, 6.086], [6.773, 6.34, 7.484], [8.341, 3.536, 12.015], [9.917, 7.697, 9.785], [9.26, 3.594, 5.999], [5.319, 1.043, 6.576], [2.753, 2.93, 9.398], [2.681, 7.766, 13.338], [3.075, 1.565, 11.838], [9.29, 6.03, 7.681], [9.034, 8.709, 5.972], [0.013, 8.662, 5.322], [8.076, 6.075, 6.6], [2.578, 8.879, 5.662], [1.52, 6.485, 5.573], [8.101, 0.973, 6.075], [5.581, 10.459, 20.332], [2.688, 7.056, 11.91], [10.279, 6.432, 10.714], [6.469, 2.804, 13.704], [3.565, 8.89, 8.091], [4.25, 2.17, 6.18], [5.79, 10.199, 11.633], [8.821, 3.858, 14.671], [6.943, 5.412, 23.971], [4.772, 5.56, 18.392], [4.231, 5.649, 24.071], [4.529, 8.692, 20.443], [7.249, 5.472, 13.848], [5.51, 0.402, 15.105], [3.738, 2.695, 15.512], [4.348, 1.746, 24.11], [8.255, 0.297, 24.113], [6.957, 4.798, 17.256], [9.558, 3.335, 19.104], [8.893, 7.447, 20.524], [0.928, 0.063, 20.646], [7.012, 7.339, 23.285], [1.449, 3.605, 22.502], [5.309, 7.362, 24.504], [0.029, 3.529, 24.09], [4.19, 8.526, 15.856], [5.229, 2.404, 17.893], [8.308, 5.522, 15.863], [9.977, 5.006, 16.788], [6.172, 0.78, 18.64], [8.462, 1.15, 21.69], [9.256, 6.988, 14.792], [9.605, 9.12, 23.906], [2.983, 6.977, 20.754], [4.122, 5.227, 20.362], [2.681, 4.058, 20.926], [10.373, 10.396, 14.15], [8.072, 8.097, 24.678], [8.358, 6.222, 22.14], [9.221, 5.149, 23.665], [5.738, 1.996, 22.678], [6.206, 0.778, 13.248], [2.762, 2.156, 23.029], [4.941, 5.436, 22.256], [9.814, 9.004, 12.882], [2.377, 5.062, 23.508], [3.026, 0.038, 24.27], [8.53, 9.053, 22.196], [6.433, 3.918, 22.523], [0.741, 2.594, 16.267], [3.387, 9.544, 21.94], [7.674, 1.775, 19.27], [10.304, 6.809, 24.151], [4.22, 8.976, 23.74], [6.446, 6.83, 18.441], [8.949, 9.248, 17.619], [4.678, 3.696, 24.585], [5.539, 0.057, 24.231], [8.066, 3.336, 23.569], [8.029, 3.843, 21.263], [0.336, 7.438, 20.931], [7.528, 3.896, 19.442], [9.948, 0.245, 18.498], [9.432, 1.841, 23.447], [2.739, 4.09, 17.563], [0.253, 0.391, 24.058], [1.11, 5.445, 19.154], [9.767, 1.506, 20.114], [6.875, 0.156, 22.605], [1.466, 7.356, 19.265], [1.278, 2.194, 19.139], [2.924, 7.389, 23.966], [1.734, 0.26, 22.537], [10.17, 7.931, 18.541], [1.341, 6.867, 22.759], [5.846, 8.81, 22.337], [0.297, 2.031, 21.9], [0.168, 5.173, 22.174], [0.883, 8.836, 22.874], [5.629, 7.04, 20.325], [0.655, 3.577, 14.466], [4.677, 3.972, 16.715], [5.716, 3.912, 20.391], [7.397, 7.455, 16.676], [8.094, 0.981, 12.452], [7.118, 9.165, 13.937], [4.412, 5.516, 15.601], [5.631, 8.603, 9.548], [5.019, 8.566, 18.24], [6.211, 9.056, 15.801], [1.657, 0.249, 18.687], [10.472, 1.927, 13.739], [9.535, 9.775, 15.795], [0.791, 3.859, 17.997], [1.707, 10.329, 14.581], [2.876, 6.914, 15.176], [8.024, 5.93, 19.392], [1.606, 5.131, 15.08], [2.825, 9.005, 19.136], [3.46, 0.634, 15.115], [7.142, 10.249, 17.287], [7.726, 8.51, 19.257], [2.403, 7.557, 17.231], [4.044, 0.931, 12.943], [8.311, 7.608, 13.168], [3.126, 10.412, 17.194]]}, "structure_after_r2SCAN": {"cell_angstrom": [10.5, 10.5, 30.0], "elements": "O O O Si O O Si Si O O O O O O Si O O Si Si O O O Si O O Si Si Si Si O O O Si Si O O O O O O O O O Si O Si O O O O O O Si Si Si O Si O Si O Si O O Si O Si Si O O O O O O O Hf Hf O O O Hf O O O Hf O Hf Hf O O O O Hf O Hf O O Hf O Hf O Hf O O Hf O Hf O O O O O O Hf O O O O Hf Hf Hf O O O O O Hf O Hf O O O Hf Hf Hf O O Hf O Hf O O O O O U U O O O O O O O In In O O U O In O O O In O O O O U O", "tags": "01010100010011000111100111110000001010000111001100110011100000001111001121211112211112222111111121111222212212222111221122211112121121122122112111111111111111111111111111", "positions_angstrom": [[1.491, 1.993, 8.945], [2.119, 4.117, 10.298], [9.067, 2.102, 5.439], [3.194, 8.891, 17.236], [9.126, 8.83, 7.596], [3.304, 5.557, 12.136], [10.117, 4.784, 8.32], [3.852, 3.66, 6.608], [1.049, 8.034, 7.663], [7.257, 7.968, 11.434], [8.272, 7.332, 5.596], [5.706, 0.946, 8.166], [7.377, 1.983, 10.094], [0.371, 10.088, 9.248], [5.2, 6.271, 7.222], [8.322, 10.027, 5.401], [3.523, 3.583, 8.168], [0.72, 0.973, 9.991], [2.236, 4.36, 11.878], [0.866, 4.59, 12.739], [9.276, 6.282, 11.981], [2.605, 4.09, 5.696], [10.39, 8.672, 8.599], [1.735, 0.719, 11.272], [1.256, 6.618, 11.112], [8.48, 1.995, 11.327], [6.595, 9.217, 10.621], [7.632, 3.831, 13.466], [1.323, 4.971, 6.07], [8.034, 4.657, 5.793], [4.728, 7.453, 6.216], [4.507, 6.543, 8.67], [7.152, 0.854, 8.917], [3.943, 8.838, 6.512], [3.404, 7.913, 10.706], [4.949, 4.838, 6.518], [10.053, 4.994, 9.9], [9.481, 3.463, 7.616], [6.614, 1.457, 5.72], [8.233, 0.871, 7.698], [0.058, 4.29, 5.33], [7.638, 10.011, 9.693], [2.644, 2.93, 12.553], [4.179, 7.988, 9.295], [1.112, 4.947, 7.698], [1.286, 8.006, 6.051], [9.921, 1.703, 10.631], [3.742, 2.071, 10.358], [4.82, 10.1, 6.086], [6.773, 6.34, 7.484], [8.352, 3.476, 12.039], [9.903, 7.704, 9.791], [9.26, 3.594, 5.999], [5.319, 1.043, 6.576], [2.743, 2.939, 9.383], [2.428, 7.767, 13.246], [3.068, 1.549, 11.75], [9.29, 6.03, 7.681], [9.034, 8.709, 5.972], [0.013, 8.662, 5.322], [8.076, 6.075, 6.6], [2.578, 8.879, 5.662], [1.52, 6.485, 5.573], [8.101, 0.973, 6.075], [5.232, 10.467, 20.145], [2.634, 7.041, 11.838], [10.232, 6.412, 10.688], [6.462, 2.729, 13.686], [3.565, 8.89, 8.091], [4.25, 2.17, 6.18], [5.858, 10.252, 11.57], [8.778, 3.856, 14.691], [6.428, 5.332, 23.722], [4.296, 5.61, 18.07], [3.716, 5.57, 23.822], [4.133, 8.696, 20.253], [7.145, 5.402, 13.795], [5.226, 0.424, 15.033], [3.076, 2.782, 15.254], [3.832, 1.667, 23.862], [7.74, 0.218, 23.864], [6.545, 4.762, 17.048], [9.225, 3.351, 19.151], [8.434, 7.379, 20.316], [0.42, -0.097, 20.363], [6.497, 7.26, 23.036], [0.934, 3.526, 22.253], [4.794, 7.282, 24.255], [-0.486, 3.45, 23.841], [3.851, 8.565, 15.685], [4.973, 2.338, 17.546], [8.101, 5.469, 15.882], [9.592, 4.99, 17.069], [5.795, 0.702, 18.388], [7.967, 1.066, 21.44], [9.098, 6.936, 14.806], [9.09, 9.04, 23.657], [2.571, 7.041, 20.593], [3.573, 5.232, 20.054], [2.044, 4.082, 20.588], [10.034, 10.46, 13.931], [7.556, 8.018, 24.429], [7.843, 6.143, 21.891], [8.706, 5.069, 23.416], [5.223, 1.916, 22.429], [6.147, 0.72, 13.259], [2.246, 2.076, 22.78], [4.426, 5.357, 22.007], [9.664, 8.867, 12.802], [1.862, 4.982, 23.259], [2.51, -0.041, 24.021], [8.015, 8.973, 21.947], [5.918, 3.838, 22.274], [0.419, 2.672, 16.337], [2.922, 9.552, 21.688], [7.297, 1.736, 18.975], [9.789, 6.729, 23.902], [3.705, 8.896, 23.491], [6.031, 6.806, 18.237], [8.598, 9.17, 17.351], [4.163, 3.617, 24.336], [5.024, -0.023, 23.982], [7.551, 3.257, 23.32], [7.491, 3.765, 21.033], [-0.12, 7.267, 20.669], [7.075, 3.831, 19.206], [9.534, 0.215, 18.208], [8.917, 1.762, 23.199], [2.571, 3.667, 17.725], [-0.262, 0.312, 23.809], [1.341, 5.665, 18.635], [9.303, 1.397, 19.909], [6.36, 0.077, 22.356], [1.092, 7.508, 19.085], [0.839, 2.1, 19.071], [2.409, 7.31, 23.717], [1.219, 0.18, 22.288], [9.766, 7.867, 18.304], [0.826, 6.787, 22.51], [5.33, 8.731, 22.088], [-0.17, 1.903, 21.673], [-0.36, 5.074, 21.919], [0.368, 8.756, 22.625], [5.156, 6.984, 20.066], [0.686, 3.548, 14.535], [4.245, 3.955, 16.531], [5.204, 3.925, 20.059], [7.063, 7.406, 16.481], [8.222, 0.914, 12.557], [6.949, 9.189, 13.856], [4.006, 5.472, 15.388], [5.615, 8.605, 9.541], [4.664, 8.65, 18.043], [5.869, 9.0, 15.62], [1.197, 0.229, 18.391], [10.517, 2.012, 13.655], [9.226, 9.781, 15.555], [0.531, 3.885, 18.15], [1.365, 10.327, 14.434], [2.482, 6.977, 15.092], [7.569, 5.871, 19.182], [1.278, 5.182, 15.359], [2.472, 9.101, 18.936], [3.156, 0.64, 14.903], [6.833, 10.197, 17.078], [7.306, 8.449, 19.022], [1.96, 7.791, 17.001], [3.995, 0.844, 12.843], [8.184, 7.524, 13.163], [2.818, 10.525, 17.011]]}, "run_times": ["melt and quench of 2 cells with the learned potential PET-MAD, 64 runs (170 atoms): 2,720 to 5,560 s each on 4 vCPUs (AMD EPYC, Intel Xeon).", "r²SCAN relaxation, 128 runs (170 atoms): 458 to 3,159 s each on 16 vCPUs (AMD EPYC, Intel Xeon).", "HSE06 single point, 4 runs (170 atoms): 828 to 1,350 s each on 16 vCPUs (AMD EPYC, Intel Xeon)."]}